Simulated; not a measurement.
{"formula": "Cs4Na2BiP", "space_group": "P-6m2", "property": "refractive index and optical absorption", "method": {"name": "r²SCAN+rVV10 by independent particles, moved to HSE06's gap, without excitons, local fields, phonons or spin–orbit coupling", "program": "dft", "known_error": "In our test on PbTe, whose gap spin–orbit coupling nearly closes, this method falsely made it a solar cell of 28% efficiency."}, "notes": ["If p, d or f levels of Bi form a band edge, spin–orbit coupling mixes them, which can brighten a weak or forbidden transition, though not one that parity forbids, and can shrink the spread between polarisations.", "The onsets share the error of HSE06's gap. In our tests on 56 compounds of Tl, Pb or Bi, HSE06 without spin–orbit coupling missed the measured gap by 0.5 eV on average, and was usually too wide.", "The remaining notes are on the crystal's structure and ground state.", "The ground state's two gaps alone don't show whether spin–orbit coupling has inverted the bands.", "Without spin–orbit coupling, the gap in r²SCAN+rVV10 of a compound of Pb, Bi or Po can be far wider than the real one, as it is in PbTe and Bi₂Te₃.", "With spin–orbit coupling a gap in r²SCAN+rVV10 is usually too narrow, unless the bands are inverted, so it needn't be nearer the real one than the gap without."], "caution": "Some of these results are doubtful; see the notes after them.", "structure": {"cell": {"a": 5.603, "c": 12.236}, "sites": [["Cs", "2g", 0, 0, 0.3469], ["Cs", "2h", "1/3", "2/3", 0.1742], ["Na", "1e", "2/3", "1/3", 0], ["Na", "1f", "2/3", "1/3", 0.5], ["Bi", "1a", 0, 0, 0], ["P", "1d", "1/3", "2/3", 0.5]], "relaxed_in": "r²SCAN+rVV10", "starting_structure": "a calculated one from the Open Quantum Materials Database"}, "values": {"refractive_index_at_long_wavelengths": 2.72, "electronic_permittivity": 7.4, "refractive_index_at_589_nm": 3.11, "refractive_index_at_589_nm_by_polarisation": {"across c": 3.06, "along c": 3.28}, "birefringence_at_long_wavelengths": 0.111, "birefringence_at_589_nm": 0.221, "abbe_number": null, "onset_of_direct_absorption_at_1_per_μm_eV": 1.13, "onset_above_band_gap_eV": 0.4, "onset_of_direct_absorption_at_10_per_μm_eV": 1.72, "direct_absorption_at_589_nm_per_μm": 39, "efficiency_of_an_ideal_solar_cell_0.5_μm_thick_by_direct_absorption_percent": 19.7}, "ground_state": {"method": "r²SCAN+rVV10", "program": "dft", "energy_above_hull_meV_per_atom": 44, "magnetic_order": "none"}, "notes_on_the_results": {"notes": ["Spin–orbit coupling takes much of HSE06's gap, so this spectrum, which lacks it, may be far from the real one.", "Every transition is moved up by 0.17 eV, which makes the least direct gap 0.72 eV, as in HSE06. That is also its band gap.", "The transition across r²SCAN+rVV10's least direct gap, at Γ, is weak: its Kane energy 2|p|²/m is 0.53 eV, as a mean over polarisations (0.80 across c and 0.00 along c). That is summed over the 2 transitions within about 0.03 eV of the lowest. The first transition at that point whose mean Kane energy is 1 eV or more lies 0.41 eV higher.", "Direct absorption that is under 1 per μm, but can still matter in a thick piece, begins at the least direct gap of 0.72 eV.", "Some polarisation reaches 1 per μm at 1.09 eV, and at 1.18 eV all of them do, a spread of 0.08 eV. By axis, it is first reached at 1.09 eV across c and 1.18 eV along c.", "Up to 8 eV, the mean ε₂, smoothed by 0.1 eV, has peaks of 9.8 at 2.1 eV, 8.1 at 3.5 eV and 2.1 at 7.0 eV.", "Light of 589 nm lies above the direct gap, so the index there is the real part of a complex one, which we haven't tested and which can change fast with the wavelength. The mean index doesn't rise from 656 nm to 486, where it is 3.37 and 2.46, so it has no Abbe number.", "Sunlight (AM1.5G) offers 59.3 mA/cm² above the band gap of 0.72 eV, of which a film 500 nm thick on a mirror, with no reflection at its front, absorbs 48.3. With only the radiative loss of a perfect absorber with that gap, a film's efficiency would be 19.7%.", "Spin–orbit coupling, which is left out, narrows the least direct gap by 0.45 eV, and may move the onsets by as much. A solar cell's efficiency could be far from this one.", "Spin–orbit coupling may invert these bands, which would make this spectrum's edge false."]}, "run_times": {"this_property": ["HSE06 single point with band energies (8 atoms, 75 k-points, bands at 5 k-points): 98 s on 16 vCPUs (Intel Xeon).", "r²SCAN+rVV10 single point with independent-particle optics (8 atoms, 147 k-points, 93 bands, k·p interpolation between the k-points): 46 s on 4 vCPUs (Intel Xeon).", "r²SCAN+rVV10 single point with independent-particle optics (8 atoms, 147 k-points, 1 k-point for the optics, 15 empty bands): 29 s on 4 vCPUs (Intel Xeon).", "Together these used 31 vCPU-minutes."]}}